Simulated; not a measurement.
{"formula": "VWSn", "space_group": "I4/mmm", "property": "magnetic ground state among collinear orders", "method": {"name": "r²SCAN", "program": "dft", "known_error": "On metals of V to Ni other than oxides and halides in our tests, it told rightly whether a magnet has a net moment or is an antiferromagnet in 82 of 96, made strong magnets' net moments 14% too large on average, and gave moments to 13 of 22 that have no magnetic order. Its competing phases and elements may have used any of our builds. Put on one zero, their energies agreed within 0.13 meV per atom in nine of ten, but about one magnetic run in fifty ended in another state."}, "notes": ["The moments are spins alone, and a site's is that within a sphere whose radius is about 0.4 of its atom's shortest bond.", "The values with spin–orbit coupling rest on a further run, with no atom moved and the spins started along c. All the others leave it out.", "Moments that are too large can reverse the polarisation's sign, as they do in iron.", "r²SCAN puts grey tin, the reference for Sn, about 0.1 eV per atom too far below white tin, the metal (against the real difference in Mehl et al., arXiv:2010.07168). So a metal's formation energy can be about 0.1 eV too high for each Sn atom, as our fit to measured intermetallics also finds, with a wide scatter. That changes its energy above the hull only where elemental Sn is a competing phase.", "In our tests r²SCAN made most magnetic metals' net moments too large, a few by over half. A weak moment can be several times too large, and even a large one may not be real."], "caution": "Some of these results are doubtful; see the notes after them.", "structure": {"cell": {"a": 3.181, "c": 21.312}, "sites": [["V", "4e", 0, 0, 0.1471], ["W", "4e", 0, 0, 0.2874], ["Sn", "4e", 0, 0, 0.4324]], "relaxed_in": "r²SCAN", "starting_structure": "a calculated one from the Alexandria database"}, "values": {"magnetic_order": "ferromagnetic", "kind_of_order_is_decided_in_this_method": true, "net_moment_μB_per_formula_unit": 0.79, "magnetisation_T": 0.17, "site_moments_μB": {"V": 0.82, "W": -0.08}, "spin_polarisation_at_fermi_level_percent": -43, "with_spin_orbit": {"sizes_of_spin_moments_μB": {"V": 0.86}, "net_spin_moment_μB_per_formula_unit": 0.84}, "without_it_on_the_same_k_points": {"sizes_of_spin_moments_μB": {"V": 0.88}, "net_spin_moment_μB_per_formula_unit": 0.86}, "list_of_orders": [{"order": "parallel spins", "energy_meV_per_magnetic_atom": 0}, {"order": "spins opposed in none of the V–V pairs at 3.18 Å, all at 4.93 Å and none at 6.27 Å", "energy_meV_per_magnetic_atom": 14.0}, {"order": "spins opposed in none of the V–V pairs at 3.18 Å, none at 4.93 Å and all at 6.27 Å (0.6 μB on V)", "energy_meV_per_magnetic_atom": 15.1}, {"order": "spins opposed in 1/4 of the V–V pairs at 3.18 Å, 1/4 at 4.93 Å and half at 6.27 Å (0.4 to 0.7 μB on V)", "energy_meV_per_magnetic_atom": 21}]}, "ground_state": {"method": "r²SCAN", "program": "dft", "energy_above_hull_meV_per_atom": 87}, "notes_on_the_results": {"notes": ["By their coarse meshes of k-points, the list's energies can be several meV off.", "The polarisation is averaged over about 0.1 eV, and is negative since it favours the minority spin.", "This is the lowest state found from 11 collinear starts. The list's distances and energies, per V, are from rougher runs with fewer k-points, on the structure relaxed from parallel spins. With the two compared states relaxed and with the full k-points, the best other state lies 13.7 meV per V higher. The list leaves out the state without moments, which lies at +27."]}}